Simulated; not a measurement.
{"formula": "ZnGa2Te4", "space_group": "I-4", "property": "point defect", "of": {"defect": "Te on Ga's site", "site": ["Ga", "2c", 0, 0.5, 0.25]}, "method": {"name": "r²SCAN+rVV10 supercell at one k-point, searched from several starting structures in PBEsol, corrected for its size, and set against HSE06's band edges", "program": "VASP 6.6.1, with our DFT code for the band edges and the permittivity, and pydefect 0.10.1 for the correction"}, "notes": ["Charges from +3 to −3 were calculated, in a supercell of 56 atoms whose images lie 11.9 Å apart. There, at one mean-value k-point, away from Γ, VASP relaxed 25 defect structures with PBEsol, and then, with r²SCAN+rVV10, the best at each charge that the defect held. A relaxation stops, often at its first step in the second functional, once it is predicted to gain under 4 meV more in the first or 8 meV in the second, and that gain is counted. One that runs out of steps may have up to 50 meV left. The size correction (after Kumagai and Oba) uses a static permittivity of 11.4 to 11.9 by axis. Of two sites it is on the one that is lowest at a charge of +3, by 0.06 eV in PBEsol. Its other charges were started only there, and on another site its levels may differ.", "The remaining notes are on the crystal's structure and ground state.", "The gap in r²SCAN+rVV10 is typically 20 to 30% too narrow, by our tests.", "With spin–orbit coupling a gap in r²SCAN+rVV10 is usually too narrow, so it needn't be nearer the real one than the gap without."], "caution": "Some of these results are doubtful; see the notes after them.", "values": {"host_band_gap_eV": 1.8, "stable_charges": [1, 0, -1, -2, -3], "transition_levels": [{"charges": "+1/0", "above_valence_band_eV": 0.58, "below_conduction_band_eV": 1.22}, {"charges": "0/-1", "above_valence_band_eV": 1.03, "below_conduction_band_eV": 0.77}, {"charges": "-1/-2", "above_valence_band_eV": 1.55, "below_conduction_band_eV": 0.25}, {"charges": "-2/-3", "above_valence_band_eV": 1.74, "below_conduction_band_eV": 0.06}], "formation_energy_with_fermi_level_at_valence_band_top_eV": {"+1": 0.87, "0": 1.46, "-1": 2.49, "-2": 4.04, "-3": 5.78}, "formation_energy_with_fermi_level_in_mid_gap_eV": 1.46, "growth_for_these_energies": {"favours_the_defect": "most", "chemical_potentials_from_elements_at_0_K_eV": {"Te": 0.0, "Ga": -1.03}, "in_equilibrium_with": ["elemental Te", "solid ZnTe from the Materials Project"]}, "opposite_growth": {"chemical_potentials_from_elements_at_0_K_eV": {"Te": -0.4, "Ga": -0.44}, "in_equilibrium_with": ["solid ZnTe from the Materials Project", "solid GaTe from the Materials Project"], "adds_to_formation_energy_eV": 0.99}, "unpaired_electrons": {"+1": 0, "0": 1, "-1": 0, "-2": 1, "-3": 0}, "capture_of_a_carrier": {"charge_before": -1, "captures": "hole", "zero_phonon_line_eV": 1.03, "relaxation_energy_eV": 0.19, "mean_phonon_energy_meV": 15, "huang_rhys_factor": 12.7, "classical_barrier_to_nonradiative_capture_eV": 0.91, "emission_peak_if_radiative_eV": 0.84, "emission_width_at_300_K_eV": 0.24}}, "structure": {"cell": {"a": 5.971, "c": 11.811}, "sites": [["Zn", "2a", 0, 0, 0], ["Ga", "2b", 0, 0, 0.5], ["Ga", "2c", 0, 0.5, 0.25], ["Te", "8g", 0.2327, 0.2645, 0.6335]], "relaxed_in": "r²SCAN+rVV10", "starting_structure": "a calculated one from the Materials Project"}, "ground_state": {"method": "r²SCAN+rVV10", "program": "our DFT code", "energy_above_hull_meV_per_atom": 0, "magnetic_order": "none"}, "notes_on_the_results": {"notes": ["Aligned by the mean electrostatic potential, HSE06's valence-band top lies 0.21 eV below r²SCAN+rVV10's, and its conduction-band bottom 0.22 eV above r²SCAN+rVV10's, whose gap is 1.37 eV with the supercell's settings. These values leave out spin–orbit coupling, which narrows the ground state's gap by 0.27 eV. Unless it is said below, a deep level stays put while those edges move, so its depth changes by that edge's shift.", "At a charge of +1, it has 4 Te at 2.89 to 3.04 Å, where Ga had 4 Te at 2.63 Å. At a charge of 0, with one unpaired electron and 80% of the atoms' spin on two Te, it has 4 Te at 2.86 to 3.35 Å, where Ga had 4 Te at 2.63 Å, and lies 0.6 Å off the site. At a charge of −1, it has 3 Te at 2.86 to 2.96 Å, where Ga had 4 Te at 2.63 Å (of which 1 Te is now 3.69 Å away), and lies 0.9 Å off the site. At a charge of −2, with one unpaired electron and 50% of the atoms' spin on one Te, it has 3 Te at 2.89 to 3.36 Å, 1 Ga at 3.47 Å and 2 Zn at 3.51 Å, where Ga had 4 Te at 2.63 Å (of which 1 Te is now 3.55 Å away), and lies 1.2 Å off the site. At a charge of −3, it has 1 Ga at 2.90 Å, 3 Te at 2.92 to 3.52 Å and 2 Zn at 3.43 to 3.48 Å, where Ga had 4 Te at 2.63 Å (of which 2 Te are now 3.55 to 3.65 Å away), and lies 1.5 Å off the site, and one Te atom has moved 0.8 Å away from the defect's site, and two Te have formed a bond of 3.22 Å.", "At a charge of −1 the defect can capture a hole from the valence-band top, which frees 1.03 eV. The atoms then move, by 3.7 amu^½ Å in mass-weighted distance, and give 0.19 eV to phonons, so the emission peaks at 0.84 eV. Of that relaxation, 0.03 eV is the correction for the cell's size, mostly for the ions' polarisation beyond it. The motion and its forces are only those within the cell. By the forces that set off that motion, the phonons' mean energy is 15 meV, and so the Huang–Rhys factor is 13. That makes the band 0.13 eV wide at half its height in the cold, and 0.24 eV at 300 K. The two states' parabolas cross 0.91 eV up, which is the classical barrier to capture without light. Any error in HSE06's gap passes into these energies. Stiff modes rule the phonons' mean energy, so the Huang–Rhys factor is a lower bound. In our tests in GaN, this method's emission peaks were 0.15 to 0.9 eV too low.", "That near the conduction-band bottom, and at so high a charge, (−1/−2) and (−2/−3) may not lie in the gap at all, given the error of the correction for the cell's size.", "The level (−2/−3) lies inside r²SCAN's own conduction band, and would leave the gap if it moved with that edge to HSE06's. The charge −2 is stable by only 0.09 eV, which is within this method's error, so it may not be stable at all. Only the nearest neighbours are listed, so longer bonds may be left out."], "on_the_method": {"known_error": "This sort of defect wasn't checked systematically, but donors' levels deeper than 0.1 eV were 0.4 eV from measured ones on average, and anion vacancies' 0.6 eV; formation energies were 0.5 eV off for Schottky and Frenkel pairs, nearly all in halides, and a like calculation of neutral oxygen vacancies was 0.8 eV off."}}, "run_times": {"this_property": ["Our DFT code, r²SCAN single point, 2 runs (7 atoms): 6 s (4×4×4 k-mesh) and 13 s (200 k-points) on 4 vCPUs.", "Our DFT code, r²SCAN single point with band energies, 2 runs (7 atoms, 4×4×4 k-mesh): 8 s (bands at 27 k-points) and 18 s (bands at 62 k-points) on 4 vCPUs.", "Our DFT code, HSE06 single point with band energies (7 atoms, 75 k-points, bands at 4 k-points): 1.8 min on 16 vCPUs (AMD EPYC).", "Our DFT code, r²SCAN single point with band energies (7 atoms, 5×5×5 k-mesh, bands at 4 k-points): 9 s on 4 vCPUs (AMD EPYC).", "Our DFT code, r²SCAN DFPT Γ-point phonons, permittivity and Born charges with their ground state (7 atoms, 75 k-points, 7×7×7 k-mesh for the density and further k-points of its own for the field's response): 65 s on 16 vCPUs (AMD EPYC).", "pydefect, finite-size charge corrections, 27 runs: 2 to 3 s each on 4 vCPUs, summing to 60 s.", "Its runs, timed or not, include those on the perfect crystal, and any on an element, but not those behind its hull of competing phases."]}}